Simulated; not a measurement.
{"formula": "Bi6GaNb3O18", "space_group": "P1", "property": "spin–orbit splittings at the band edges", "method": {"name": "r²SCAN with spin–orbit coupling", "program": "dft", "known_error": "In our tests on 11 semiconductors with no atom heavier than tellurium, r²SCAN's split-off energies were typically 5% under the measured ones (in Carrier and Wei, arXiv:cond-mat/0403409), while its gaps are usually too narrow, and its spin splittings have had only one test against measurement (Sakano et al., arXiv:1205.3005)."}, "notes": ["The bands, and so the gap, were made self-consistent with spin–orbit coupling, with no atom moved.", "The ground state's gap with the coupling is from another run, whose band edges were sought in another way.", "Coordinates of k are in the reciprocal axes of the conventional cell."], "structure": {"cell": {"a": 5.432, "b": 5.49, "c": 13.039, "alpha": 90.24, "beta": 101.51, "gamma": 90.21}, "sites": [["Bi", "1a", 0, 0, 0], ["Bi", "1a", 0.0409, 0.5144, 0.1953], ["Bi", "1a", 0.2663, 0.5078, 0.6199], ["Bi", "1a", 0.4441, 0.4639, 0.9945], ["Bi", "1a", 0.5848, 0.9917, 0.2002], ["Bi", "1a", 0.7445, 0.0106, 0.6211], ["Ga", "1a", 0.333, 0.0629, 0.7776], ["Nb", "1a", 0.1657, 0.0575, 0.4316], ["Nb", "1a", 0.6684, 0.5599, 0.4326], ["Nb", "1a", 0.8399, 0.5674, 0.7833], ["O", "1a", 0.0281, 0.3027, 0.7362], ["O", "1a", 0.0339, 0.0564, 0.2916], ["O", "1a", 0.095, 0.797, 0.7381], ["O", "1a", 0.2494, 0.2729, 0.1019], ["O", "1a", 0.2681, 0.7708, 0.1034], ["O", "1a", 0.327, 0.1059, 0.6095], ["O", "1a", 0.3458, 0.0925, 0.9219], ["O", "1a", 0.3718, 0.3733, 0.4339], ["O", "1a", 0.4658, 0.8763, 0.4358], ["O", "1a", 0.5276, 0.3877, 0.7738], ["O", "1a", 0.64, 0.8843, 0.773], ["O", "1a", 0.6606, 0.5849, 0.2916], ["O", "1a", 0.674, 0.6036, 0.6046], ["O", "1a", 0.7517, 0.273, 0.1021], ["O", "1a", 0.7765, 0.7728, 0.1051], ["O", "1a", 0.9075, 0.3034, 0.4722], ["O", "1a", 0.969, 0.8019, 0.4761], ["O", "1a", 0.9667, 0.5604, 0.9239]], "relaxed_in": "r²SCAN", "starting_structure": "a guess, made by putting other elements into another crystal's structure, and relaxing or resizing it with learned potentials"}, "values": {"r²SCAN_gap_without_the_coupling_eV": 2.84, "r²SCAN_gap_with_the_coupling_eV": 2.8, "valence_top_at": "near k = (−0.25, 0.13, 0.33)", "conduction_bottom_at": "near k = (0, 0.04, −0.23)", "valence_spin_splitting_meV": 9, "conduction_spin_splitting_meV": 65, "conduction_spin_splitting_coefficient_α_eV_Å": 0.42}, "ground_state": {"method": "r²SCAN", "program": "dft", "energy_above_hull_meV_per_atom": 5, "magnetic_order": "none"}, "notes_on_the_results": {"notes": ["Without the coupling, neither edge is a threefold level that lies clear of the other bands, so no split-off energy is given.", "Spins at the valence edge: the band's two branches lie 9.4 meV apart. The edge is a valley away from the k-points at which time reversal makes them meet, so it has no linear coefficient. Of such points the band comes nearest to the edge at the zone-boundary point k = (−0.5, 0.5, 0.5), 51 meV lower, near which its branches part by 2αk, with α of 0.07 eV Å roughly along [3 −3 −1], under 0.05 roughly along [2 3 0], and next to nothing at right angles to both.", "Spins at the conduction edge: the band's two branches lie 65 meV apart. The edge lies 0.122 Å⁻¹ from Γ, where time reversal makes them meet, and 21 meV lower than the band there. Near Γ they part by 2αk, with a linear coefficient α of 0.42 eV Å roughly along [1 −3 1], 0.31 roughly along [1 0 0], and next to nothing at right angles to both. The edge's offset is partly in a direction with less splitting, and parts the levels only as 0.090 Å⁻¹ would at the largest α. The spins mix Rashba's pattern with Dresselhaus's. Their component along any one axis makes up at most 79% of their squared length, with each direction of k weighted by its splitting squared. But the spin–orbit field that splits the branches keeps less to one axis than the spins do, since they follow it more fully along some axes than along others. The field's share, which is the largest α² over the sum of α² along α's three principal axes, is 65%, and counts as the overall share. Rashba's pattern makes up 64% of the spins' squared length, with the same weights.", "The remaining notes are on the crystal's structure and ground state.", "Without spin–orbit coupling, a wide gap in r²SCAN of an oxide of Bi is typically within about 10% of the measured edge of absorption."]}, "run_times": {"this_property": ["r²SCAN+SOC single point with band energies (28 atoms, 30 k-points, with a search for the band edges over many further k-points): 2.5 min on 16 vCPUs (AMD EPYC)."]}}